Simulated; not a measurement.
{"formula": "MoCo2Zn", "space_group": "P4/mmm", "property": "magnetic ordering temperature, exchange couplings and magnons", "method": {"name": "r²SCAN linear response, with a classical Monte Carlo", "program": "The DFT code and UppASD 6.0.2"}, "notes": ["The spins are turned slightly, with all the electrons free to relax, and the energy is mapped on E = −Σ J e·e over pairs of unit vectors, so a positive J favours parallel spins.", "The Curie–Weiss temperature is much rougher than an ordering temperature, and can have the wrong sign where couplings compete.", "A coupling's neighbours are the number of such pairs that an atom of its first site has, on average.", "The remaining notes are on the crystal's structure and ground state.", "r²SCAN puts the magnetic metals Cr, Fe and Co too low in energy beside many of their compounds, so one that has been made can seem unstable, most of all where that element is among its competing phases.", "r²SCAN can give a metal moments that are too large, or that the real one lacks, and can choose the wrong order."], "caution": "Some of these results are doubtful; see the notes after them.", "structure": {"cell": {"a": 2.769, "c": 6.578}, "sites": [["Mo", "1a", 0, 0, 0], ["Co", "2h", 0.5, 0.5, 0.2561], ["Zn", "1b", 0, 0, 0.5]], "relaxed_in": "r²SCAN", "starting_structure": "a calculated one from the Alexandria database"}, "values": {"neel_temperature_K": 585, "mean_field_temperature_K": 805, "curie_weiss_temperature_K": -638, "model_keeps_the_order": true, "magnon_bandwidth_meV": 313, "fastest_magnon_speed_km_per_s": 81, "mean_spins_with_what_they_induce_μB": {"Co": 1.46}, "chief_couplings": [{"pair": "Co–Co", "distance_Å": 2.77, "neighbours": 4, "spins": "opposed", "J_meV": -43.0}, {"pair": "Co–Co", "distance_Å": 3.21, "neighbours": 1, "spins": "parallel", "J_meV": 14.2}, {"pair": "Co–Co", "distance_Å": 3.37, "neighbours": 1, "spins": "opposed", "J_meV": -7.8}, {"pair": "Co–Co", "distance_Å": 3.92, "neighbours": 4, "spins": "parallel", "J_meV": -3.4}, {"pair": "Co–Co", "distance_Å": 4.24, "neighbours": 4, "spins": "opposed", "J_meV": -2.1}, {"pair": "Co–Co", "distance_Å": 4.36, "neighbours": 4, "spins": "parallel", "J_meV": 3.8}, {"pair": "Co–Co", "distance_Å": 5.17, "neighbours": 4, "spins": "opposed", "J_meV": 3.0}]}, "ground_state": {"method": "r²SCAN", "program": "dft", "energy_above_hull_meV_per_atom": 72, "magnetic_order": "antiferromagnetic"}, "notes_on_the_results": {"notes": ["With all its spins parallel, the crystal lies 55 meV per spin above this order in r²SCAN, which is far less than in the model. So its spins don't follow the model, and none of these values can be relied on.", "In this calculation it is a metal.", "All of one atom's couplings add up to: Co +208 meV. In such a sum each counts as positive where it favours this order. The model fades them out between 12 and 24 Å, and each sum is of the faded ones, though the chief couplings are given whole. In the model, parallel spins lie 187 meV per spin above this order, with the structure held.", "In the model this order is stable against every small turn, so no spiral, canting or other order lies lower.", "The magnons are from linear spin-wave theory without anisotropy. The higher magnons would be broadened by the electrons' spin flips.", "The response is on a k-mesh of 1,125 points, with a smearing of 0.1 eV.", "A metal's distant couplings converge slowly. In our test on 142 metals of up to 16 atoms, by the force theorem, a k-mesh 1.5 times as fine, with the couplings faded out by 36 Å, changed the mean-field temperature by a median 1%. It changed those stiffnesses and magnon speeds that we would give as values by a median 3%, and one in ten by over 14%, and it reversed the order's stability against small turns in 9 of the metals."]}, "run_times": {"this_property": ["r²SCAN single point (8 atoms, 147 k-points, spin-polarised, light settings): 9 s on 4 vCPUs (AMD EPYC).", "r²SCAN single point with exchange couplings (8 atoms, 1,125 k-points, spin-polarised): 25 min on 4 vCPUs (Intel Xeon).", "UppASD, classical Heisenberg Monte Carlo temperature scan with the model's ground state and spin waves (4 spins and 4,604 couplings per cell, supercells of some thousands of spins): 8.9 min on 4 vCPUs (AMD EPYC).", "Together these used 2.3 vCPU-hours."]}}